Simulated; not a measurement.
{"formula": "WPt9Zn2", "space_group": "P4/mmm", "property": "relaxed structure and formation energy", "method": {"name": "r²SCAN", "program": "our DFT code", "known_error": "On alloys and other crystals with few anions or none in our tests, it missed measured formation enthalpies by 0.05 eV per atom and volumes by 1.5% on average. Its competing phases and elements may have used any of our builds. Put on one zero, their energies agreed within 0.13 meV per atom in nine of ten, but about one magnetic run in fifty ended in another state."}, "notes": ["A learned potential took the relaxation's first steps, and DFT finished it. No distortion of lower symmetry was looked for, except any that an order of spins or orbitals brings, so the crystal may be unstable against one.", "The values with spin–orbit coupling rest on a further run, with no atom moved. All the others leave it out. In our tests on six compounds, our DFT code and VASP differed by 0.01 eV per atom on average in the coupling's effect on the formation energy.", "The hull is built from a list of measured and predicted phases of these elements, in the same method. Most of those were relaxed by a learned potential and then loosely by DFT, which in a few left the potential's cell as it was.", "In our tests the cohesive energies of 22 transition metals missed by 0.4 eV per atom on average, and a compound carries its elements' errors in proportion.", "The states at the Fermi level are averaged over about 0.1 eV.", "A label such as Pt1 counts that element's sites, in the structure's order.", "The formation energy is relative to bcc W, fcc Pt and hcp Zn.", "Our list of phases has no other structure of this formula, so none was compared."], "structure": {"cell": {"a": 3.92, "c": 11.671}, "sites": [["W", "1a", 0, 0, 0], ["Pt", "1c", 0.5, 0.5, 0], ["Pt", "2e", 0, 0.5, 0.5], ["Pt", "2h", 0.5, 0.5, 0.333], ["Pt", "4i", 0, 0.5, 0.164], ["Zn", "2g", 0, 0, 0.3405]], "relaxed_in": "r²SCAN", "before_relaxation": {"source": "a calculated one from the Alexandria database", "space_group": "P4/mmm", "cell": {"a": 3.952, "c": 11.778}, "sites": [["W", "1a", 0, 0, 0], ["Pt", "1c", 0.5, 0.5, 0], ["Pt", "2e", 0, 0.5, 0.5], ["Pt", "2h", 0.5, 0.5, 0.3326], ["Pt", "4i", 0, 0.5, 0.1636], ["Zn", "2g", 0, 0, 0.3398]]}}, "values": {"formation_energy_eV_per_atom": -0.37, "energy_above_hull_meV_per_atom": 0, "cohesive_energy_eV_per_atom": 5.54, "band_gap_eV": 0.0, "states_at_fermi_level_per_eV_per_atom": 0.61, "unenhanced_sommerfeld_coefficient_mJ_per_K2_per_mol_of_atoms": 1.43, "density_g_per_cm3": 19.17, "volume_Å3_per_atom": 14.94, "magnetic_order": "none", "formation_energy_with_spin_orbit_eV_per_atom": -0.344, "band_gap_with_spin_orbit_eV": 0.0, "states_at_fermi_level_with_spin_orbit_per_eV_per_atom": 0.62, "dimensions_of_bonding": 3, "is_polar": false, "nearest_neighbours_Å": {"Pt–Zn": 2.7, "Pt–Pt": 2.74, "W–Pt": 2.74}, "neighbours": {"W": "12 Pt (8 at 2.74 and 4 at 2.77 Å) [cuboctahedron]", "Pt1": "8 Pt at 2.74 Å and 4 W at 2.77 Å [cuboctahedron]", "Pt2": "4 Zn at 2.70 Å and 8 Pt (4 at 2.76 and 4 at 2.77 Å) [cuboctahedron]", "Pt3": "8 Pt (4 at 2.76 and 4 at 2.78 Å) and 4 Zn at 2.77 Å [cuboctahedron]", "Pt4": "2 W at 2.74 Å, 8 Pt (2 at 2.74, 4 at 2.77 and 2 at 2.78 Å) and 2 Zn at 2.84 Å [cuboctahedron]", "Zn": "12 Pt (4 at 2.70, 4 at 2.77 and 4 at 2.84 Å) [cuboctahedron]"}, "shortest_distances_of_other_pairs_Å": {"Zn–Zn": 3.72, "W–W": 3.92, "W–Zn": 3.97}, "lowest_mixture_of_other_formulas": [{"formula": "WPt12Zn3", "space_group": "P4/mmm", "share_of_atoms": 0.667, "formation_energy_eV_per_atom": -0.365, "structure_is_from": "Alexandria"}, {"formula": "WPt6Zn", "space_group": "P4/mmm", "share_of_atoms": 0.333, "formation_energy_eV_per_atom": -0.357, "structure_is_from": "OQMD"}], "energy_above_that_mixture_meV_per_atom": -7}, "notes_on_the_results": {"notes": ["The relaxed crystal is itself among the listed phases, one from Alexandria.", "No lower state came from starting with parallel spins."]}, "run_times": {"relaxation_and_ground_state": ["The learned potential PET-MAD, first guess at the structure, which DFT may not use (12 atoms): 36 s on 4 vCPUs (AMD EPYC).", "Our DFT code, r²SCAN single point, 5 runs (12 atoms): from 12 s (243 k-points, light settings) to 22 s (486 k-points) on 4 vCPUs (AMD EPYC), summing to 89 s.", "Our DFT code, r²SCAN relaxation (12 atoms, 196 k-points, 5 steps): 10 s on 16 vCPUs (AMD EPYC).", "Our DFT code, r²SCAN single point with band energies (12 atoms, 256 k-points, bands at 126 k-points): 16 s on 16 vCPUs (AMD EPYC).", "Our DFT code, r²SCAN single point with density of states (12 atoms, 128 k-points, 1,024-point k-mesh for the density of states): 27 s on 4 vCPUs (AMD EPYC).", "Our DFT code, r²SCAN+SOC single point with density of states (12 atoms, 128 k-points, 1,024-point k-mesh for the density of states): 31 s on 16 vCPUs (AMD EPYC).", "Together these used 25 vCPU-minutes."]}}